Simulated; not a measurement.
{"formula": "BaW3O9", "space_group": "Pmma", "property": "Bader charges", "method": {"name": "r²SCAN+U (U = 3 eV on W), with Bader's analysis of the density", "program": "our DFT code", "known_error": "In our tests on over 100 crystals, our DFT code's and VASP's mean charges of an element differed by 0.01 e in the median, and by about 0.3 e at most, in perchlorates, where our DFT code's match a calculation with all the electrons."}, "notes": ["Sites are numbered by element in the order of the structure's list, and are given only where an element's atoms differ by 0.05 e or more.", "A Bader charge is not an oxidation state: in a salt it's usually smaller, and in an alloy it also counts how the atoms share the space.", "Our own script averages the atoms' charges, and gives any maximum of the density on a bond between two like atoms of a non-metal or metalloid to those atoms.", "Electrons between the atoms, as in an electride, count as an atom's unless the density has a maximum there.", "The values leave out spin–orbit coupling.", "The remaining notes are on the crystal's structure and ground state.", "The magnetic orders were compared without spin–orbit coupling, which is strong on W, and can change which is lowest.", "r²SCAN+U can choose the wrong magnetic order, or give one to a crystal that really has none.", "A U can give moments to a compound with one d electron that really has none, as it does the metal SrVO₃, and VO₂, whose ions really pair."], "caution": "The crystal's structure or ground state is in some doubt; see the notes after the results.", "values": {"mean_charges_e": {"Ba": 1.66, "W": 3.02, "O": -1.19}, "charges_of_unlike_sites_e": {"W1": 2.82, "W2": 3.12, "O1": -1.17, "O2": -1.22, "O3": -1.15, "O4": -1.28, "O5": -1.16}, "mean_basin_volumes_Å3": {"Ba": 23.2, "W": 9.4, "O": 14.2}}, "structure": {"cell": {"a": 7.684, "b": 5.797, "c": 8.218}, "sites": [["Ba", "2e", 0.25, 0, 0.3853], ["W", "2a", 0, 0, 0], ["W", "4j", 0.0038, 0.5, 0.6946], ["O", "2e", 0.25, 0, 0.0041], ["O", "2f", 0.25, 0.5, 0.3159], ["O", "2f", 0.25, 0.5, 0.6899], ["O", "4h", 0, 0.2875, 0.5], ["O", "8l", 0.0032, 0.2473, 0.1697]], "relaxed_in": "r²SCAN+U (U = 3 eV on W)", "starting_structure": "a calculated one from the Alexandria database"}, "ground_state": {"method": "r²SCAN+U", "program": "our DFT code", "energy_above_hull_meV_per_atom": 7, "magnetic_order": "antiferromagnetic"}, "notes_on_the_results": {"notes": ["The basins leave out 2% of the cell, where the density is under 0.001 electrons per bohr³.", "The remaining notes are on the crystal's structure and ground state.", "The crystal's relaxation began in space group P2/m with 26 atoms in the primitive cell, and ended within 0.03 Å of the higher symmetry of space group Pmma.", "The crystal comes out as a metal with its U, which suits insulators: a U favours moments, and an order of charges or orbitals that would open a gap can be missed."]}, "run_times": {"this_property": ["Our DFT code, r²SCAN+U single point with Bader charges (52 atoms, 126 k-points, spin-polarised): 7.8 min on 16 vCPUs (Intel Xeon)."]}}